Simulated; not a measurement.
{"series": "Ir on Sn's site in different crystals", "what_changes": "the host, in order of its band gap", "about": "These values are gathered from the members' own records, and the series may have further members that aren't given here. A pair of members is compared in the methods that have both. The methods disagree on it if two put it in opposite orders, each by more than any stated margin, and it's otherwise too close to tell if one is within that margin. Signs are counted likewise. A percentage is null where the mean size is within the margin. Agreement between methods doesn't show that they're right.", "quantities": [{"quantity": "the donor level, at which it stops being positive, in eV below the conduction-band bottom", "methods_and_checks": ["Each member is one guest atom in a supercell at one k-point, corrected for the cell's size, and usually by a larger cell in r²SCAN, which in narrow gaps has four. With VASP its structures were searched for in PBEsol and relaxed in r²SCAN, with rVV10 where that is named. The hybrids HSE06 and DD-RSH-CAM, in our DFT code, start mainly from those and from each other's, and r²SCAN's levels are set against HSE06's band edges, so the three aren't independent. Spin–orbit coupling is left out. Where an element has several sites, members may be on different ones. A value that isn't settled is left out, and the members' own records have further doubts. On 104 measured levels r²SCAN was 14% of the gap off on average, which passed our mark. It missed on 3d metals on a site and in Ge. On 105 measured levels HSE06 was 13% of the gap off on average, which passed our mark. It missed on 3d metals on a site, on interstitials and in Ge. On 98 measured levels DD-RSH-CAM was 16% of the gap off on average, which passed our mark. It missed on 3d metals on a site, on interstitials, in Ge, on single acceptors, on interstitial hydrogen and on 3d metals. The tests of the method as it's run here weren't blind: the calculation, and our rules for which values count, were refined after results on those cases had been seen, though nothing was fitted to them. In earlier blind tests against measurement, all three passed our mark on hydrogen and missed it on single donors, and r²SCAN passed it on 3d metals and missed it on single acceptors. A level in the gap is never negative, so the tally of signs says nothing here."], "members": [{"member": "SnO2 (P4_2/mnm)", "note": "It has no larger supercell.", "r²SCAN": 0.86, "HSE06": 1.1, "DD-RSH-CAM": 1.68}, {"member": "Zn2SnO4 (P4_122)", "r²SCAN": 1.53, "HSE06": 1.78, "DD-RSH-CAM": 2.34}], "agreement": {"margin": 0.05, "all methods": {"on_each_member's_sign": {"agree": 2, "disagree": 0}, "on_each_pair's_order": {"agree": 1, "disagree": 0}}, "HSE06 against r²SCAN": {"on_each_member's_sign": {"agree": 2, "disagree": 0}, "on_each_pair's_order": {"agree": 1, "disagree": 0}, "mean_difference": 0.245, "mean_absolute_difference_as_percent_of_the_mean_size": 20.5, "mean_absolute_difference_in_changes_between_members_as_percent_of_their_mean_size": 1.5}, "DD-RSH-CAM against r²SCAN": {"on_each_member's_sign": {"agree": 2, "disagree": 0}, "on_each_pair's_order": {"agree": 1, "disagree": 0}, "mean_difference": 0.815, "mean_absolute_difference_as_percent_of_the_mean_size": 68.2, "mean_absolute_difference_in_changes_between_members_as_percent_of_their_mean_size": 1.5}}}, {"quantity": "the acceptor level, at which it turns negative, in eV above the valence-band top", "methods_and_checks": ["Each member is one guest atom in a supercell at one k-point, corrected for the cell's size, and usually by a larger cell in r²SCAN, which in narrow gaps has four. With VASP its structures were searched for in PBEsol and relaxed in r²SCAN, with rVV10 where that is named. The hybrids HSE06 and DD-RSH-CAM, in our DFT code, start mainly from those and from each other's, and r²SCAN's levels are set against HSE06's band edges, so the three aren't independent. Spin–orbit coupling is left out. Where an element has several sites, members may be on different ones. A value that isn't settled is left out, and the members' own records have further doubts. On 104 measured levels r²SCAN was 14% of the gap off on average, which passed our mark. It missed on 3d metals on a site and in Ge. On 105 measured levels HSE06 was 13% of the gap off on average, which passed our mark. It missed on 3d metals on a site, on interstitials and in Ge. On 98 measured levels DD-RSH-CAM was 16% of the gap off on average, which passed our mark. It missed on 3d metals on a site, on interstitials, in Ge, on single acceptors, on interstitial hydrogen and on 3d metals. The tests of the method as it's run here weren't blind: the calculation, and our rules for which values count, were refined after results on those cases had been seen, though nothing was fitted to them. In earlier blind tests against measurement, all three passed our mark on hydrogen and missed it on single donors, and r²SCAN passed it on 3d metals and missed it on single acceptors. A level in the gap is never negative, so the tally of signs says nothing here."], "members": [{"member": "SnO2 (P4_2/mnm)", "note": "None was found in r²SCAN and HSE06. It has no larger supercell.", "DD-RSH-CAM": 3.79}, {"member": "Zn2SnO4 (P4_122)", "r²SCAN": 2.91, "HSE06": 2.85, "DD-RSH-CAM": 3.79}]}, {"quantity": "formation energy from the elements at 0 K, with the Fermi level in mid-gap, in eV", "methods_and_checks": ["The guest comes from its element at 0 K, and any atom that it replaces returns to its own, so no compound limits their chemical potentials. The Fermi level is in the middle of HSE06's gap, and each method has its own lowest charge there. The elements have r²SCAN's structures and magnetic orders in each method, but for weak moments and moves worth under 0.05 eV, and any change that r²SCAN found in a larger supercell is added in each. Unless it's noted otherwise, the r²SCAN and rev-vdW-DF2 values are VASP's, shifted by our DFT code's difference from it on single points in r²SCAN. The HSE06 value comes from the same code and supercells as its levels, with no dispersion forces. The rev-vdW-DF2 value comes from single points in VASP on r²SCAN's structures and spins, at each charge within 0.5 eV of the lowest in r²SCAN. HSE06's and rev-vdW-DF2's formation energies haven't been checked against measurements."], "members": [{"member": "SnO2 (P4_2/mnm)", "note": "HSE06's value rests on elemental Ir, and a hybrid is poorly suited to a metal with partly filled d bands. It has no larger supercell.", "r²SCAN": 2.75, "HSE06": 2.78, "rev-vdW-DF2": 2.44}, {"member": "Zn2SnO4 (P4_122)", "note": "The charge in mid-gap is +1 in r²SCAN, 0 in HSE06, +1 in rev-vdW-DF2. HSE06's value rests on elemental Ir, and a hybrid is poorly suited to a metal with partly filled d bands.", "r²SCAN": 3.16, "HSE06": 3.02, "rev-vdW-DF2": 2.95}], "agreement": {"margin": 0.1, "all methods": {"on_each_member's_sign": {"agree": 2, "disagree": 0}, "on_each_pair's_order": {"agree": 1, "disagree": 0}}, "HSE06 against r²SCAN": {"on_each_member's_sign": {"agree": 2, "disagree": 0}, "on_each_pair's_order": {"agree": 1, "disagree": 0}, "mean_difference": -0.055, "mean_absolute_difference_as_percent_of_the_mean_size": 2.9, "mean_absolute_difference_in_changes_between_members_as_percent_of_their_mean_size": 41.5}, "rev-vdW-DF2 against r²SCAN": {"on_each_member's_sign": {"agree": 2, "disagree": 0}, "on_each_pair's_order": {"agree": 1, "disagree": 0}, "mean_difference": -0.26, "mean_absolute_difference_as_percent_of_the_mean_size": 8.8, "mean_absolute_difference_in_changes_between_members_as_percent_of_their_mean_size": 24.4}}}]}